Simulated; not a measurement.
{"formula": "AgSbF6", "space_group": "Ia-3", "property": "point defect", "of": {"defect": "interstitial H"}, "method": {"name": "r²SCAN supercell at one k-point, searched from several starting structures in PBEsol, relaxed in VASP, given its energies by single points in our DFT code, corrected for its size, and set against HSE06's band edges", "program": "VASP 6.6.1 for the supercells' structures, with our DFT code for their energies, our DFT code for the band edges and the permittivity, and pydefect 0.10.1 for the correction", "known_error": "This sort of defect wasn't checked systematically, but donors' levels deeper than 0.1 eV were 0.4 eV from measured ones on average, and anion vacancies' 0.6 eV; formation energies were 0.5 eV off for Schottky and Frenkel pairs, nearly all in halides, and a like calculation of neutral oxygen vacancies was 0.8 eV off. All those tests but the oxygen vacancies' had VASP's energies for the supercells, and not our DFT code's. The cells weren't relaxed again in our DFT code, which would usually change the energies only slightly."}, "notes": ["Only its likeliest places were calculated, so a lower one may have been missed. Only the nearest neighbours are listed, so longer bonds may be left out. HSE06 often makes so wide a gap too narrow, by a few tenths of an eV or, in the widest, by over 2 eV, so levels may lie further from one edge or both than is given, and one just inside the true gap may be missed. The edges' error also passes into the formation energies of charged states, and of those with a shallow or localised carrier.", "The remaining notes are on the crystal's structure and ground state.", "r²SCAN puts Cu's and Ag's filled d levels too high, so such a compound's gap is typically 1 to 2 eV too narrow, and can close.", "With spin–orbit coupling a gap in r²SCAN is usually too narrow, so it needn't be nearer the real one than the gap without."], "caution": "Some of these results are doubtful; see the notes after them.", "values": {"host_band_gap_eV": 3.73, "stable_charges": null, "transition_levels": [{"charges": "+1/0", "above_valence_band_eV": null, "below_conduction_band_eV": null}, {"charges": "0/-1", "above_valence_band_eV": null, "below_conduction_band_eV": null}], "formation_energy_with_fermi_level_at_valence_band_top_eV": {"+1": -1.19, "0": null, "-1": 4.11}, "formation_energy_with_fermi_level_in_mid_gap_eV": null, "growth_for_these_energies": {"favours_the_defect": "most", "chemical_potentials_from_elements_at_0_K_eV": {"H": -0.71}, "in_equilibrium_with": ["H₂ gas at 1000 K and 1 bar"]}, "unpaired_electrons": {"+1": 0, "0": 1, "-1": 0}}, "structure": {"cell": {"a": 9.72}, "sites": [["Ag", "8a", 0, 0, 0], ["Sb", "8b", 0.25, 0.25, 0.25], ["F", "48e", 0.1039, 0.1361, 0.3118]], "relaxed_in": "r²SCAN", "starting_structure": "a measured one from the Crystallography Open Database"}, "ground_state": {"method": "r²SCAN", "program": "our DFT code", "energy_above_hull_meV_per_atom": 0, "magnetic_order": "none"}, "notes_on_the_results": {"notes": ["Charges from +1 to −1 were calculated, in a supercell of 64 atoms whose images lie 9.7 Å apart. There, at one mean-value k-point, away from Γ, VASP relaxed eleven defect structures with PBEsol, and then, with r²SCAN, the best at each charge that the defect held. A relaxation stops, often at its first step in the second functional, once it is predicted to gain under 4 meV more in the first or 8 meV in the second, and that gain is counted. One that runs out of steps may have up to 50 meV left. The size correction (after Kumagai and Oba) uses a static permittivity taken as 10.2. In our DFT code's perturbation theory with r²SCAN a polar vibration is too near zero in frequency to fix the permittivity, and that vibration is taken as real and very soft.", "Aligned by the mean electrostatic potential, HSE06's valence-band top lies 1.08 eV below r²SCAN's, and its conduction-band bottom 0.55 eV above r²SCAN's, whose gap is 2.10 eV with the supercell's settings. These values leave out spin–orbit coupling, which narrows the ground state's gap by 0.15 eV. Unless it is said below, a deep level stays put while those edges move, so its depth changes by that edge's shift.", "The formation energies and levels are from single points in our DFT code with r²SCAN, at the same k-point, on the structures that VASP relaxed: the perfect cell's and the defect's at charges of +1, 0 and −1, and also as the trapped electron distorts it. The elements' energies are our DFT code's too, as the chemical potentials are. The structures, the spins, the orbitals that decide which states count and the relaxation that follows a capture are VASP's. So are r²SCAN's own gap and band edges above.", "The charges' crossing (+1/−1) lies 2.65 eV above the valence-band top.", "At a charge of +1, it has 2 F at 1.17 Å. At a charge of −1, it has 1 F at 0.97 Å, and one F atom has moved 1.0 Å towards it. At a charge of 0 the defect has the localised electron. 30% of its orbital is on one Sb, with 38% in all on four F nearby. The Sb's 6 bonds to F, of 1.88 to 2.05 Å, lengthen by between 0.03 and 0.49 Å. Another bond of 1.17 Å, between one F and one H, lengthens by 0.26 Å.", "The following capture's numbers are only for information, and aren't settled, since the energy of one of its two charges isn't. At a charge of 0 the defect can capture a hole from the valence-band top, which frees 2.24 eV. The atoms then move, by 8.6 amu^½ Å in mass-weighted distance, and give 1.44 eV to phonons, so the emission peaks at 0.80 eV. Of that relaxation, 0.45 eV is the correction for the cell's size, mostly for the ions' polarisation beyond it. The motion and its forces are only those within the cell. By the forces that set off that motion, the phonons' mean energy is 39 meV, and so the Huang–Rhys factor is 37. That makes the band 0.56 eV wide at half its height in the cold, and 0.70 eV at 300 K. The two states' parabolas cross 0.11 eV up, which is the classical barrier to capture without light. Any error in HSE06's gap passes into these energies.", "At a charge of −1 at least one starting structure didn't settle, or rearranged the whole cell, and is left out. In r²SCAN the lowest state at a charge of −1 came from the proton's own structure, and lies 0.55 eV below the best from the other starting structures.", "At a charge of 0 the electron is loosely trapped. In our tests such ones came out up to 1.1 eV deeper than in HSE06, so that charge's energy and levels aren't settled. That charge may be the lowest in mid-gap, so the energy there isn't settled.", "These numbers aren't settled, and are only for information. The charges that came out stable are +1, 0 and −1. With the Fermi level at the valence-band top, the formation energy came out at 1.05 eV at a charge of 0. A localised carrier's energy is from an orbital of the distorted cell without it, and moves with its band edge from r²SCAN to HSE06. Counted from the valence-band top, the runs put the level (+1/0) at 2.24 eV and the level (0/−1) at 3.06 eV. In mid-gap the formation energy came out at 0.67 eV.", "H₂ is taken as no richer than at 1000 K and 1 bar, and all else is at 0 K. Steam and hydrogen's other gaseous compounds are counted only as solids at 0 K, so in a crystal that hydrogen reduces easily the true formation energy is higher. With the Fermi level less than 1.19 eV above the valence-band top its energy is below zero, so it would form until it had pushed the Fermi level back.", "The remaining notes are on the crystal's structure and ground state.", "Learned potentials relaxed some other structures of this formula and put them higher, and DFT didn't calculate them, so one may still be lower.", "The ground state's band edges weren't searched for again with spin–orbit coupling, so its gap with that may be too wide."]}, "run_times": {"this_property": ["Our DFT code, r²SCAN single point (32 atoms, 5×5×5 k-mesh): 13 s on 16 vCPUs (Intel Xeon).", "Our DFT code, HSE06 single point (32 atoms, 3×3×3 k-mesh): 46 s on 16 vCPUs (Intel Xeon).", "Our DFT code, r²SCAN single point with band energies (32 atoms, 4×4×4 k-mesh, bands at 4 k-points): 21 s on 4 vCPUs (Intel Xeon).", "Our DFT code, r²SCAN DFPT Γ-point phonons, permittivity and Born charges with their ground state (32 atoms, 32 k-points, further k-points of its own for the field's response): 2.2 min on 16 vCPUs (AMD EPYC).", "pydefect, finite-size charge corrections, 21 runs: 1 to 4 s each on 4 vCPUs (AMD EPYC), summing to 45 s.", "Our DFT code, r²SCAN single point, 5 runs (1 k-point): from 26 s (65 atoms, charged cell) to 55 s (65 atoms, spin-polarised) on 4 vCPUs (Intel Xeon), summing to 3.8 min.", "Our DFT code, r²SCAN single point with band energies (32 atoms, 4×4×4 k-mesh, bands at 12 k-points): 26 s on 4 vCPUs (Intel Xeon).", "Its runs, timed or not, include those on the perfect crystal, and any on an element, but not those behind its hull of competing phases."]}}